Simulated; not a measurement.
{"formula": "La3Pd3Al", "space_group": "Cmcm", "property": "relaxed structure and formation energy", "method": {"name": "r²SCAN", "program": "dft", "known_error": "On alloys and other crystals with few anions or none in our tests, it missed measured formation enthalpies by 0.05 eV per atom and volumes by 1.5% on average. Its competing phases and elements may have used any of our builds. Put on one zero, their energies agreed within 0.13 meV per atom in nine of ten, but about one magnetic run in fifty ended in another state."}, "notes": ["A learned potential took the relaxation's first steps, and DFT finished it. No distortion of lower symmetry was looked for, except any that an order of spins or orbitals brings, so the crystal may be unstable against one.", "The hull is built from a list of measured and predicted phases of these elements, in the same method. Most of those were relaxed by a learned potential and then loosely by DFT, which in a few left the potential's cell as it was.", "In our tests the cohesive energies of 22 transition metals missed by 0.4 eV per atom on average, and a compound carries its elements' errors in proportion.", "The states at the Fermi level are averaged over about 0.1 eV.", "A label such as La1 counts that element's sites, in the structure's order.", "The formation energy is relative to double hcp La, fcc Pd (ferromagnetic in r²SCAN, unlike the real metal; the moments lower that metal by about 10 meV per Pd atom) and fcc Al.", "Our list of phases has no other structure of this formula, so none was compared."], "values": {"formation_energy_eV_per_atom": -0.81, "energy_above_hull_meV_per_atom": 32, "cohesive_energy_eV_per_atom": 4.76, "band_gap_eV": 0.0, "states_at_fermi_level_per_eV_per_atom": 0.81, "unenhanced_sommerfeld_coefficient_mJ_per_K2_per_mol_of_atoms": 1.9, "density_g_per_cm3": 7.51, "volume_Å3_per_atom": 24.11, "magnetic_order": "none", "dimensions_of_bonding": 3, "is_polar": false, "nearest_neighbours_Å": {"Pd–Al": 2.6, "Pd–Pd": 2.9, "La–Pd": 3.09}, "neighbours": {"La1": "7 Pd (1 at 3.09, 2 at 3.17 and 4 at 3.22 Å), 2 Al at 3.65 Å and 6 La (2 at 3.71 and 4 at 3.88 Å)", "La2": "6 Pd at 3.09 to 3.24 Å, 3 Al (1 at 3.43 and 2 at 3.51 Å) and 5 La (1 at 3.71, 2 at 3.74 and 2 at 3.88 Å)", "Pd1": "2 Pd at 2.90 Å and 7 La (5 at 3.09 and 2 at 3.17 Å)", "Pd2": "2 Al at 2.60 Å (110° apart), 2 Pd at 2.90 and 2.99 Å and 6 La at 3.10 to 3.24 Å", "Al": "4 Pd at 2.60 Å and 8 La (2 at 3.43, 4 at 3.51 and 2 at 3.65 Å) [icosahedron]"}, "lowest_mixture_of_other_formulas": [{"formula": "LaPd", "space_group": "Cmcm", "share_of_atoms": 0.571, "formation_energy_eV_per_atom": -0.844, "structure_is_from": "the Materials Project"}, {"formula": "LaPdAl", "space_group": "Pnma", "share_of_atoms": 0.429, "formation_energy_eV_per_atom": -0.838, "structure_is_by_analogy": true}], "energy_above_that_mixture_meV_per_atom": 32}, "structure": {"cell": {"a": 4.242, "b": 10.913, "c": 14.579}, "sites": [["La", "4c", 0, 0.0068, 0.25], ["La", "8f", 0, 0.2834, 0.1025], ["Pd", "4c", 0, 0.7232, 0.25], ["Pd", "8f", 0, 0.4332, 0.5896], ["Al", "4a", 0, 0, 0]], "relaxed_in": "r²SCAN", "before_relaxation": {"source": "a calculated one from the Alexandria database", "space_group": "Cmcm", "cell": {"a": 4.229, "b": 10.953, "c": 14.692}, "sites": [["La", "4c", 0, 0.0077, 0.25], ["La", "8f", 0, 0.2856, 0.1019], ["Pd", "4c", 0, 0.7249, 0.25], ["Pd", "8f", 0, 0.4311, 0.5903], ["Al", "4a", 0, 0, 0]]}}, "notes_on_the_results": {"notes": ["No lower state came from starting with parallel or opposed spins."]}, "run_times": {"relaxation_and_ground_state": ["The learned potential PET-MAD, first guess at the structure, which DFT may not use (14 atoms): 13 s on 4 vCPUs (Intel Xeon).", "r²SCAN single point, 8 runs (14 atoms): from 23 s (120 k-points, light settings) to 2.4 min (120 k-points, spin-polarised, light settings) on 4 vCPUs (Intel Xeon), summing to 8.7 min.", "r²SCAN single point, 4 runs (spin-polarised, light settings): from 8 s (14 atoms, 120 k-points) to 37 s (28 atoms, 64 k-points) on 16 vCPUs, summing to 92 s.", "r²SCAN relaxation (14 atoms, 120 k-points, 7 steps): 2.5 min on 4 vCPUs (Intel Xeon Platinum 8259CL).", "r²SCAN relaxation (14 atoms, 288 k-points, 5 steps): 20 s on 16 vCPUs (AMD EPYC).", "r²SCAN single point with band energies (14 atoms, 180 k-points, bands at 150 k-points): 24 s on 16 vCPUs (AMD EPYC).", "Together these used 82 vCPU-minutes."]}}